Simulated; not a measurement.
{"formula": "In2Se2S", "space_group": "I4_1md", "property": "relaxed structure and formation energy", "method": {"name": "r²SCAN+rVV10", "program": "dft", "known_error": "On compounds with a large volume per atom in our tests, it missed measured formation enthalpies by 0.06 eV per atom and volumes by 1.7% on average. Its competing phases and elements may have used any of our builds. Put on one zero, their energies agreed within 0.13 meV per atom in nine of ten, but about one magnetic run in fifty ended in another state."}, "notes": ["A learned potential took the relaxation's first steps, and DFT finished it. No distortion of lower symmetry was looked for, except any that an order of spins or orbitals brings, so the crystal may be unstable against one.", "The hull is built from a list of measured and predicted phases of these elements, in the same method. Most of those were relaxed by a learned potential and then loosely by DFT, which in a few left the potential's cell as it was.", "The formation energy is relative to fcc In, trigonal Se and orthorhombic S₈.", "Our list of phases has no other structure of this formula, so none was compared.", "The gap in r²SCAN+rVV10 is typically 20 to 30% too narrow, by our tests."], "values": {"formation_energy_eV_per_atom": -0.621, "energy_above_hull_meV_per_atom": 86, "cohesive_energy_eV_per_atom": 3.38, "band_gap_eV": 1.82, "gap_is_direct": true, "least_direct_gap_eV": 1.82, "density_g_per_cm3": 4.23, "volume_Å3_per_atom": 32.91, "magnetic_order": "none", "dimensions_of_bonding": 3, "is_polar": true, "nearest_neighbours_Å": {"In–S": 2.41, "In–Se": 2.6}, "neighbours": {"In": "1 S at 2.41 Å and 3 Se (1 at 2.60 and 2 at 2.65 Å) [InSSe₃, with angles of 93, 99, 117 and 126°]", "Se": "3 In (1 at 2.60 and 2 at 2.65 Å)", "S": "2 In at 2.41 Å (107° apart)"}, "shortest_distances_of_other_pairs_Å": {"In–In": 3.54}, "lowest_mixture_of_other_formulas": [{"formula": "In2Se3", "space_group": "I4_1/amd", "share_of_atoms": 0.667, "formation_energy_eV_per_atom": -0.674, "structure_is_by_analogy": true}, {"formula": "In2S3", "space_group": "I4_1/amd", "share_of_atoms": 0.333, "formation_energy_eV_per_atom": -0.772, "structure_is_from": "the Materials Project"}], "energy_above_that_mixture_meV_per_atom": 86}, "structure": {"cell": {"a": 7.421, "c": 11.952}, "sites": [["In", "8b", 0, 0.2388, 0], ["Se", "8b", 0, 0.24, 0.2171], ["S", "4a", 0, 0, 0.6297]], "relaxed_in": "r²SCAN+rVV10", "before_relaxation": {"source": "a calculated one from the Alexandria database", "space_group": "I4_1md", "cell": {"a": 7.543, "c": 12.329}, "sites": [["In", "8b", 0, 0.2386, 0], ["Se", "8b", 0, 0.2416, 0.2138], ["S", "4a", 0, 0, 0.6348]]}}, "notes_on_the_results": {"notes": ["Through its 3 Se and 1 S, In shares an edge with 1 In, and corners with 5 In (In–S/Se–In 99 to 107°).", "The relaxed crystal is itself among the listed phases, one from Alexandria.", "No moments survive from a start with parallel spins.", "The band gap is direct, at Γ."]}, "run_times": {"relaxation_and_ground_state": ["The learned potential PET-MAD, first guess at the structure, which DFT may not use (10 atoms): 13 s on 4 vCPUs (AMD EPYC).", "r²SCAN+rVV10 single point, 2 runs (10 atoms): 14 s (3×3×3 k-mesh, spin-polarised) and 15 s (5×5×5 k-mesh) on 4 vCPUs (AMD EPYC).", "r²SCAN+rVV10 relaxation (10 atoms, 3×3×3 k-mesh, 7 steps): 16 s on 4 vCPUs (AMD EPYC).", "r²SCAN+rVV10 single point with band energies, 3 runs (10 atoms, 3×3×3 k-mesh): from 10 s (bands at 5 k-points) to 22 s (bands at 42 k-points) on 4 vCPUs, summing to 43 s.", "Together these used 6.7 vCPU-minutes."]}}